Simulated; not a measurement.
{"formula": "MgCu5Zn7", "space_group": "Imm2", "property": "optical response and colour of a metal", "method": {"name": "r²SCAN", "program": "dft", "known_error": "In our tests on 21 metals, its reflectance near 633 nm missed the measured one by 4 percentage points in the median, but by 19 to 28 in copper, TiN and AuAl₂, and in an earlier test by 38 in VN."}, "notes": ["The spectrum is that of independent particles, without local fields or spin–orbit coupling. The free electrons' damping isn't calculated, but taken as 0.1 eV. The transitions between bands are smeared by 0.1 eV, and their lifetimes, which would smooth peaks and dips, are left out.", "A reflectance is a flat surface's at normal incidence, and the colour is that of its mirror reflection in daylight. They and ε are means over polarisations. The film is free-standing and has that mean ε, and the sunlight is AM1.5G. The sphere is far smaller than the wavelength, and a value for a range is a mean over photon energy.", "r²SCAN puts the filled d bands of Cu too high, so any transitions from them begin too low, in a true metal by some tenths of an eV.", "The lowest plasmon is taken as the first energy at which ε₁ rises through zero with an ε₂ under 2, or under 5 if that zero is sharp. The strongest peak of energy loss can lie far higher. Over 8 eV ε₁ often grazes zero, so the plasmon can be many eV wide, and another zero could have counted. Its energy hasn't been tested against measurement."], "structure": {"cell": {"a": 4.921, "b": 8.515, "c": 8.464}, "sites": [["Mg", "2a", 0, 0, 0], ["Cu", "2b", 0, 0.5, 0.2862], ["Cu", "8e", 0.2488, 0.25, 0.7598], ["Zn", "2a", 0, 0, 0.351], ["Zn", "2a", 0, 0, 0.6652], ["Zn", "2b", 0, 0.5, 0.7288], ["Zn", "4d", 0, 0.2944, 0.5066], ["Zn", "4d", 0, 0.3455, 0.0139]], "relaxed_in": "r²SCAN", "starting_structure": "a calculated one from the Alexandria database"}, "values": {"unscreened_plasma_energy_of_free_electrons_eV": 5.78, "least_unscreened_plasma_energy_over_polarisations_eV": 5.57, "polarisation_of_plasmon_and_onset": "none, as they are those of the mean ε", "lowest_plasmon_eV": 12.34, "interband_onset_eV": null, "reflectance_percent": {"450 nm": 74, "550 nm": 80, "633 nm": 80, "650 nm": 79}, "permittivity_at_633_nm": {"ε1": -28, "ε2": 25}, "interband_ε2": {"0.5 eV": 72, "0.75 eV": 86, "1 eV": 72, "1.25 eV": 55, "1.5 eV": 46, "2 eV": 23, "3 eV": 8.4, "5 eV": 4.3}, "plasmonic_quality_−ε1/ε2_at_633_nm": 1.1, "colour_CIELAB": {"L*": 91, "a*": -1, "b*": 4, "C*": 4}, "sunlight_absorbed_by_an_opaque_piece_percent": 22, "daylight_through_a_10_nm_film_percent": 18, "width_of_hyperbolic_range_eV": 0.0, "absorption_of_a_small_sphere_in_water_um2_per_um3": {"400 to 700 nm": 11, "700 to 1350 nm": 2.2}, "mean_interband_ε2_from_800_to_2500_nm": 67}, "ground_state": {"method": "r²SCAN", "program": "dft", "energy_above_hull_meV_per_atom": 26, "magnetic_order": "none"}, "notes_on_the_results": {"notes": ["The free electrons' plasma energy is 5.78 eV (5.6 along a, 5.7 along b and 6.1 along c). With the transitions between bands, the lowest plasmon lies at 12.34 eV, where the mean ε₁ rises through zero and ε₂, with the free electrons' part, is 1.1.", "The mean ε₂ of the transitions between bands is already over 1 at 0.3 eV, the lowest energy that is looked at, so no onset is given. A clear window, in which it stays under 1 just above the plasmon, is looked for only where the plasmon lies under 5 eV.", "At 633 nm, depending on the polarisation, it reflects 83% along a, 77% along b and 79% along c, a contrast of 6 points.", "The absorption of a small sphere of it in water has no strong, clear peak between 0.5 and 5 eV, but rises to 120 μm² per μm³ by 5 eV. The sphere's plasmon needs ε₁ near −3.5 and a small ε₂.", "From 0.87 eV to 1.00 eV, ε₁ is negative for one polarisation and positive for another. But to count as hyperbolic it has to be larger in size than ε₂ in both, and no such range is 0.05 eV wide. Within that stretch it comes nearest at 0.93 eV, where ε is 2.1 + 72i along a, −37 + 89i along b and −55 + 76i along c."]}, "run_times": {"this_property": ["r²SCAN single point with independent-particle optics (13 atoms, 375 k-points, 152 bands, k·p interpolation between the k-points): 3.6 min on 4 vCPUs (AMD EPYC)."]}}